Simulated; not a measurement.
{"formula": "AgNb3O8", "space_group": "Ibam", "property": "electronic permittivity and Born charges", "method": {"name": "HSE06 perturbation theory, with the ions held, on the structure from r²SCAN", "program": "dft", "known_error": "In our tests of HSE06 on 19 crystals without moments, the electronic permittivity was typically 2% from the measured one, and at worst 35% too low."}, "notes": ["The indices and the reflectance, at normal incidence, hold well below the gap and above the vibrations, and the polarisability is by Clausius and Mossotti's relation. A single permittivity is a mean over directions, and the single index and the reflectance follow from the mean electronic permittivity. The principal indices are listed lowest first, and the birefringence is their spread.", "Tensors have x along a and y in the plane of a and b, and a Born tensor is that of the atom at its site's listed position, with a row for each direction of the field. An element's sites are numbered in the structure's order.", "The structure's stability wasn't tested in HSE06.", "The remaining notes are on the crystal's structure and ground state.", "The measured crystal that matches it was made under high pressure, and may be only metastable at normal pressure.", "A real form can lie above another if it is made at high pressure or temperature. DFT can also misrank two forms, as r²SCAN puts rutile above anatase, and hcp Co above bcc.", "r²SCAN puts Cu's and Ag's filled d levels too high, so such a compound's gap is typically 0.8 to 1.5 eV too narrow, and can close."], "structure": {"cell": {"a": 7.396, "b": 10.359, "c": 7.048}, "sites": [["Ag", "4a", 0, 0, 0.25], ["Nb", "4b", 0.5, 0, 0.25], ["Nb", "8j", 0.2453, 0.2338, 0], ["O", "8j", 0.0124, 0.1684, 0], ["O", "8j", 0.1097, 0.5744, 0], ["O", "16k", 0.1924, 0.3581, 0.1994]], "relaxed_in": "r²SCAN", "starting_structure": "a measured one from the Crystallography Open Database"}, "values": {"electronic_permittivity": 5.74, "refractive_index": 2.4, "principal_refractive_indices": [2.36, 2.391, 2.434], "birefringence": 0.073, "reflectance_below_the_gap": 0.169, "electronic_polarisability_Å3_per_formula_unit": 19.7, "electronic_permittivity_tensor": [[5.72, 0, 0], [0, 5.92, 0], [0, 0, 5.57]], "born_charges_e": [{"site": "Ag", "mean": 1.51, "tensor": [[1.46, 0, 0], [0, 1.73, 0], [0, 0, 1.35]]}, {"site": "Nb1", "mean": 7.19, "tensor": [[6.67, 0, 0], [0, 8.16, 0], [0, 0, 6.75]]}, {"site": "Nb2", "mean": 6.79, "tensor": [[7.46, -0.47, 0], [-0.89, 6.52, 0], [0, 0, 6.41]]}, {"site": "O1", "mean": -2.69, "tensor": [[-4.81, -0.26, 0], [-0.66, -1.8, 0], [0, 0, -1.46]]}, {"site": "O2", "mean": -2.59, "tensor": [[-2.13, -1.43, 0], [-1.4, -2.83, 0], [0, 0, -2.82]]}, {"site": "O3", "mean": -2.93, "tensor": [[-2.29, 1.17, 0.36], [1.38, -3.42, -1.16], [0.53, -1.2, -3.09]]}]}, "ground_state": {"method": "r²SCAN", "program": "dft", "energy_above_hull_meV_per_atom": 9, "magnetic_order": "none"}, "notes_on_the_results": {"notes": ["The remaining notes are on the crystal's structure and ground state.", "The crystal lies 9 meV per atom above another structure of this formula, one built by analogy with a form of AgTa₃O₈, in space group P2_1/c."]}, "run_times": {"this_property": ["HSE06 single point (24 atoms, 16 k-points): 14 s on 16 vCPUs (AMD EPYC).", "HSE06 DFPT permittivity and Born charges with their ground state (24 atoms, 16 k-points): 8.3 min on 16 vCPUs (AMD EPYC).", "Together these used 2.3 vCPU-hours."]}}